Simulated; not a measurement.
{"formula": "YbAs", "space_group": "Fm-3m", "property": "magnetic moments under pressure", "method": {"name": "r²SCAN, from cells of slightly less and more volume with the shape and atoms relaxed, at 0 K", "program": "dft", "known_error": "In our tests of r²SCAN on three strongly magnetic metals, the net moment's fall with pressure was within 12% of the measured one in two of them, but three times too small in YFe₂, and in 29 crystals whose d ln m/d ln V was 1 or more, another meta-GGA found no magnetic order in half, and typically differed by a factor of two in the rest."}, "notes": ["The values leave out spin–orbit coupling.", "The remaining notes are on the crystal's structure and ground state.", "r²SCAN binds trivalent Yb too weakly, by about 0.6 eV for each Yb atom beyond its usual error, and divalent YbCl₂ by 0.4, in our tests against measurement. It also puts Yb's filled 4f levels too high, which narrows the gap of a compound of divalent Yb or closes it."], "caution": "Some of these results are doubtful; see the notes after them.", "structure": {"cell": {"a": 5.777}, "sites": [["Yb", "4a", 0, 0, 0], ["As", "4b", 0.5, 0.5, 0.5]], "relaxed_in": "r²SCAN", "starting_structure": "a measured one from the Crystallography Open Database"}, "values": {"log_moment_slope_with_log_volume": -0.3, "hydrostatic_bulk_modulus_GPa": 66.1}, "measured": ["Measured: bulk modulus 85 GPa (295 K, synchrotron powder X-ray diffraction under pressure)."], "ground_state": {"method": "r²SCAN", "program": "dft", "energy_above_hull_meV_per_atom": 0, "magnetic_order": "antiferromagnetic"}, "notes_on_the_results": {"notes": ["With 2% less and more volume (steps of 0.02 in ln V), and the shape and atoms relaxed, in the same magnetic order, the pressure changes by +1.38 and −1.27 GPa, which is a bulk modulus of 66.1 GPa.", "The integral of the spin density's size, which is 0.25 μB per atom, changes by +0.56% when squeezed and by −0.66% when stretched, so d ln m/d ln V is −0.30.", "Its elastic constants didn't settle whether the structure is mechanically stable, and these results are for it with its symmetry kept.", "The remaining notes are on the crystal's structure and ground state.", "DFT often gives a metal weak moments that the real one lacks, so this one's may not be real.", "Spin–orbit coupling takes the ground state's density of states at the Fermi level from 2.26 to 3.21 per eV per atom. So large a change may come from a sharp peak, and is then unreliable.", "Spin–orbit coupling takes the ground state's largest spin moment from 0.47 to 0.29 μB."]}, "run_times": {"this_property": ["r²SCAN relaxation in a fixed cell, 5 runs (4 atoms, 2,048 k-points, spin-polarised, 1 step): 62 s to 3.0 min each on 16 vCPUs (AMD EPYC), summing to 8.1 min.", "r²SCAN relaxation in a fixed cell, with its SCF unconverged (4 atoms, 2,048 k-points, spin-polarised): 1.9 min on 16 vCPUs (AMD EPYC).", "Together these used 2.7 vCPU-hours."]}}